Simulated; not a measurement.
{"series": "TaCp(CO)3* → TaCp(CO)2* + CO* (Cp is cyclopentadienyl, C5H5), on the clean faces of conductors", "what_changes": "the face", "about": "These values are gathered from the members' own records, and the series may have further members that aren't given here. A pair of members is compared in the methods that have both. The methods disagree on it if two put it in opposite orders, each by more than any stated margin, and it's otherwise too close to tell if one is within that margin. Signs are counted likewise. A percentage is null where the mean size is within the margin. Agreement between methods doesn't show that they're right.", "quantities": [{"quantity": "the reaction's energy, in eV", "methods_and_checks": ["Plane-wave PAW DFT. rev-vdW-DF2 made the structures and vibrations, from starts that learned potentials proposed, and r²SCAN+rVV10, optB88-vdW and RPBE are single points on those structures. optB88-vdW is close kin to rev-vdW-DF2, so their agreement shows little, and RPBE has no dispersion, so it binds large fragments too weakly. A star marks what is adsorbed. Each fragment is alone in its cell on a clean face, where a film that grows is crowded and rough. Energies are electronic, with no zero-point energy unless they say so. Against 9 binding energies of H, O and small molecules on Ru, Rh and Ir, derived from measurements, the mean absolute error was 0.33 eV (29% of the mean size) in rev-vdW-DF2, 0.49 (43%) in r²SCAN+rVV10, 0.33 (29%) in optB88-vdW and 0.29 (25%) in RPBE. In rev-vdW-DF2, all of them were too strong. RPBE's error is mostly that of NH₃ and two alkanes, which it binds too weakly or not at all. In rev-vdW-DF2, 7 differences between them of over 0.2 eV (0.61 on average) were 25% off, and 100% had the right sign. So rev-vdW-DF2 missed our pass mark (0.2 eV and 25%, with differences under 50% off and 85% right in sign). Trends between faces are barely tested. No measured case had a halogen, a precursor or a large ligand, or was on Mo or a compound. In all 26 whole reactions that were checked against tabulated enthalpies (of metal halides, carbonyls and RuO₄), all four methods put the way from the gaseous precursor to the film too far uphill, by a mean 1.6 to 1.9 eV a molecule (47% to 57% of the mean size). Their spread doesn't show this error, and how it's shared among the steps is unknown."], "members": [{"member": "Al₃Ta(110)", "rev-vdW-DF2": -0.15, "r²SCAN+rVV10": -0.13, "optB88-vdW": -0.07, "RPBE": -0.27}, {"member": "TaSi₂(10-12)", "note": "TaCp(CO)3* moves an atom of the slab by 1.25 Å, so it doesn't simply lie on the face as that was cut. TaCp(CO)2* moves an atom of the slab by 1.21 Å, so it doesn't simply lie on the face as that was cut.", "rev-vdW-DF2": -0.57, "r²SCAN+rVV10": -0.6, "optB88-vdW": -0.56, "RPBE": -0.67}, {"member": "ε-TaN(10-11)", "note": "TaCp(CO)2* has a pose 0.38 eV lower in rev-vdW-DF2 that counts as broken, though its Ta–C distance is only 2.97 Å, so its energy depends on where a bond is taken to end.", "rev-vdW-DF2": -0.35, "r²SCAN+rVV10": -0.3, "optB88-vdW": -0.37, "RPBE": -0.55}], "agreement": {"margin": 0.05, "all methods but RPBE": {"on_each_member's_sign": {"agree": 3, "disagree": 0}, "on_each_pair's_order": {"agree": 3, "disagree": 0}}, "all methods": {"on_each_member's_sign": {"agree": 3, "disagree": 0}, "on_each_pair's_order": {"agree": 3, "disagree": 0}}, "r²SCAN+rVV10 against rev-vdW-DF2": {"on_each_member's_sign": {"agree": 3, "disagree": 0}, "on_each_pair's_order": {"agree": 3, "disagree": 0}, "mean_difference": 0.0133, "mean_absolute_difference_as_percent_of_the_mean_size": 9.3, "mean_absolute_difference_in_changes_between_members_as_percent_of_their_mean_size": 19.0}, "optB88-vdW against rev-vdW-DF2": {"on_each_member's_sign": {"agree": 3, "disagree": 0}, "on_each_pair's_order": {"agree": 3, "disagree": 0}, "mean_difference": 0.0233, "mean_absolute_difference_as_percent_of_the_mean_size": 10.3, "mean_absolute_difference_in_changes_between_members_as_percent_of_their_mean_size": 23.8}, "RPBE against rev-vdW-DF2": {"on_each_member's_sign": {"agree": 3, "disagree": 0}, "on_each_pair's_order": {"agree": 3, "disagree": 0}, "mean_difference": -0.14, "mean_absolute_difference_as_percent_of_the_mean_size": 39.3, "mean_absolute_difference_in_changes_between_members_as_percent_of_their_mean_size": 23.8}}}, {"quantity": "the barrier, as the rise from the reactants to the highest of them, the top and the products, in eV", "methods_and_checks": ["Plane-wave PAW DFT. rev-vdW-DF2 made the structures and vibrations, from starts that learned potentials proposed, and r²SCAN+rVV10, optB88-vdW and RPBE are single points on those structures. optB88-vdW is close kin to rev-vdW-DF2, so their agreement shows little, and RPBE has no dispersion, so it binds large fragments too weakly. A star marks what is adsorbed. Each fragment is alone in its cell on a clean face, where a film that grows is crowded and rough. Energies are electronic, with no zero-point energy unless they say so. Against 15 barriers of small molecules on Ru, Rh, Ir and NiAl, derived from measurements (three are those of functionals that match molecular beams, one of them RPBE), the mean absolute error was 0.41 eV (46% of the mean size) in rev-vdW-DF2, 0.50 (55%) in r²SCAN+rVV10, 0.35 (39%) in optB88-vdW and 0.16 (18%) in RPBE. On average rev-vdW-DF2 put the 7 from the gas 0.56 eV (77%) too low, the 5 splittings on the surface 0.29 eV (31%) too low and the 3 recombinations 0.28 eV (22%) too high. In rev-vdW-DF2, 29 differences between them of over 0.2 eV (0.87 on average) were 58% off, and 86% had the right sign. So rev-vdW-DF2 missed our pass mark (0.2 eV and 25%, with differences under 50% off and 85% right in sign). RPBE met it. Trends between faces are barely tested. No measured case had a halogen, a precursor or a large ligand, or was on Mo or a silicide. In all 26 whole reactions that were checked against tabulated enthalpies (of metal halides, carbonyls and RuO₄), all four methods put the way from the gaseous precursor to the film too far uphill, by a mean 1.6 to 1.9 eV a molecule (47% to 57% of the mean size). Their spread doesn't show this error, and how it's shared among the steps is unknown."], "members": [{"member": "Al₃Ta(110)", "rev-vdW-DF2": 1.15, "r²SCAN+rVV10": 1.31, "optB88-vdW": 1.18, "RPBE": 0.95}, {"member": "TaSi₂(10-12)", "note": "TaCp(CO)3* moves an atom of the slab by 1.25 Å, so it doesn't simply lie on the face as that was cut. TaCp(CO)2* moves an atom of the slab by 1.21 Å, so it doesn't simply lie on the face as that was cut. ", "rev-vdW-DF2": 0.88, "r²SCAN+rVV10": 0.9, "optB88-vdW": 0.82, "RPBE": 0.5}, {"member": "ε-TaN(10-11)", "note": "The Ta–C distance is already 3.07 Å in the minimum before this saddle, which is past what counts as a bond. TaCp(CO)2* has a pose 0.38 eV lower in rev-vdW-DF2 that counts as broken, though its Ta–C distance is only 2.97 Å, so its energy depends on where a bond is taken to end. On a rigid slab the saddle has no imaginary mode, so its lowest one is left out of the rates.", "r²SCAN+rVV10": 0.37, "optB88-vdW": 0.24, "RPBE": 0.11}]}]}